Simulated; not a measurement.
{"formula": "Ag8SnSe6", "space_group": "Pmn2_1", "property": "a U for most anions' p and metals' d shells, and the gap", "method": {"name": "ACBN0, starting from the crystal as relaxed in r²SCAN", "program": "Octopus 16.4; Quantum ESPRESSO 7.5", "run_in": "PBEsol+U by ACBN0", "as_run": ["Octopus calculated a U, less its J, for each shell below, from its own orbitals and occupations by ACBN0, self-consistently in PBEsol, without spin or spin–orbit coupling and with no atom moved."], "by_quantity": ["band gap: PBEsol with ACBN0's U's"], "in_general": "ACBN0 gives most anions' p shells and most metals' filled or filling d shells a U, from their Hartree–Fock energy, self-consistently in PBEsol without spin–orbit coupling. Its orbitals aren't orthogonalised, which can change gaps by 1 eV. A magnet starts from its ground state's order, and its orbitals' states aren't searched. On 67 crystals, four magnetic, our tests missed measured gaps by 0.5 eV on average, and by up to 2.4. Octopus calculates the U's and the bands, and Quantum ESPRESSO checks the gap with the same U's. Our own scripts read the gaps from them."}, "notes": ["Octopus calculated a U, less its J, for each shell below, from its own orbitals and occupations by ACBN0, self-consistently in PBEsol, without spin or spin–orbit coupling and with no atom moved.", "The band edges were sought on the k-mesh, and at the ground state's own edges and nearest valleys."], "structure": {"cell": {"a": 8.057, "b": 7.843, "c": 11.028}, "sites": [["Ag", "2a", 0, 0.1224, 0], ["Ag", "2a", 0, 0.2096, 0.4288], ["Ag", "4b", 0.2181, 0.6663, 0.0978], ["Ag", "4b", 0.212, 0.612, 0.8244], ["Ag", "4b", 0.1921, 0.0338, 0.2226], ["Sn", "2a", 0, 0.7486, 0.475], ["Se", "2a", 0, 0.3128, 0.2031], ["Se", "2a", 0, 0.5007, 0.6225], ["Se", "2a", 0, 0.7915, 0.9561], ["Se", "2a", 0, 1.0051, 0.613], ["Se", "4b", 0.2405, 0.2538, 0.8479]], "relaxed_in": "r²SCAN", "starting_structure": "a measured one from the Crystallography Open Database"}, "values": {"band_gap_by_ACBN0_in_eV": 0.59, "mean_U_of_the_most_electronegative_anion's_p_shell_by_ACBN0_in_eV": 2.3}, "notes_on_the_results": {"notes": ["Hubbard U: Ag1 4d 9.70, Ag2 4d 11.51, Ag3 4d 10.58, Ag4 4d 10.93, Ag5 4d 11.17, Sn 4d 17.13, Se1 4p 2.22, Se2 4p 2.22, Se3 4p 2.15, Se4 4p 2.34 and Se5 4p 2.31 eV. No other shell gets one. A state counts towards a U by its share on that shell, so the U is smaller, often by half, where the shell's band mixes with another.", "Band gap: those U's give 0.59 eV (Quantum ESPRESSO, which checks it, gives 0.60 eV). It is direct. In plain PBEsol, on the same structure, there is no gap."]}, "run_times": {"this_calculation": ["Octopus, PBEsol ACBN0 self-consistent DFT+U ground state with a second run without U (30 atoms, 2×2×2 k-mesh, 46×48×66 real-space grid): 9.9 h on 60 vCPUs (Intel Xeon)."]}}